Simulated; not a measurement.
{"material": "amorphous SiO₂/largely crystalline HfO₂ with an oxide layer of 50% Mg and 50% W", "family": "dipole layers between amorphous silica and largely crystalline hafnia", "design": {"dopant": "Mg", "codopant": "W", "share": 50}, "added_cations_1e14_per_cm2": {"Mg": 3.63, "W": 3.63}, "method": "Learned potentials made this structure. NEP89 quenched the two films, and PET-MAD relaxed them, and then, with every mass set to 25 u, melted the middle of the stack at 5000 K, held it at 3200 K for 4.5 ps, cooled it to 1400 K in 9 ps and then to 100 K, and relaxed it. r²SCAN at 500 eV (PAW, Γ point, dipole correction) then relaxed it for up to 12 steps, towards 0.12 eV/Å. Atoms tagged 0 stayed where the potentials put them, and those tagged 2 moved as one body. The undoped stacks' and crystalline oxides' values were calculated beforehand in the DFT code, with the same PAW files. A threshold shift is the vacuum step of a blank, which is the same stack with a layer of HfO₂, less this stack's.", "check_against_measurements": "This method missed its check: for six elements, differences between mean shifts were 0.32 V off, where 0.25 was allowed and predicting no change gives 0.44. That supports a large change's direction, and not its size. The other quantities are unchecked. No measured shift was compared for W.", "limits": "There is no silicon channel, gate metal or fixed charge, and the layer was put at the interface by hand. The potentials have no explicit long-range electrostatics. PET-MAD's energies favour large dipoles more than r²SCAN's do, so it probably exaggerates differences between layers. The slab's free faces can set its gap. The melt's height is fixed by an assumed volume for each oxide, which the added thickness mostly repeats.", "note": "This is one small glass. Its step scatters from glass to glass by 0.6 to 1.2 V, depending on the layer, so only the mean of many is a prediction. A state's shares are as the DFT code divides it among the atoms, and another division would give other shares.", "zero_of_the_shifts": "The blank only adds HfO₂ to HfO₂, which should shift nothing, yet its vacuum step lies 0.26 ± 0.05 V from that of the stack with no layer, for an unknown cause. So the zero of these shifts is unsure by about that much, and those from the blank were mostly more negative than the measured ones. This layer's mean shift is negative from the blank and positive from the stack with no layer, so the calculation doesn't show which way it moves a threshold.", "threshold_shift_of_all_cells_V": {"mean": -0.218, "standard_error": 0.084, "cells": 128, "mean_from_the_stack_with_no_layer": 0.047}, "r2SCAN": {"vacuum_step_hafnia_less_silica_eV": -1.608, "slab_gap_eV": 2.954, "highest_filled_state_shares": {"O": 0.95, "Si": 0.03, "Hf": 0.0, "Mg": 0.01, "W": 0.0}, "lowest_empty_state_shares": {"O": 0.39, "Si": 0.0, "Hf": 0.05, "Mg": 0.0, "W": 0.55}, "threshold_shift_V": 0.318, "largest_force_left_eV_per_angstrom": 0.137, "dopants": {"Mg": {"effective_coordination_number": 4.08, "oxygen_bond_angstrom": 1.988, "share_of_its_oxygens_on_Si": 0.41, "share_of_its_oxygens_on_Hf": 0.47}, "W": {"effective_coordination_number": 4.79, "oxygen_bond_angstrom": 1.858, "share_of_its_oxygens_on_Si": 0.05, "share_of_its_oxygens_on_Hf": 0.81}}, "Si_O_Si_bridges": 45, "oxygens_on_one_Si": 7, "O_O_bonds": 0}, "structure_from_the_learned_potentials": {"cell_angstrom": [10.5, 10.5, 30.0], "elements": "O Si O Si O O O Si Si Si Si O O O O O O O Si O O O O O O O O Si Si O O O Si Si Si Si O O O O O Si O Si Si O O Si O O O Si Si Si O O Si O O O O O O O O O O Si Si O O Si O O O Hf Hf O O O O Hf Hf O O Hf O O O Hf Hf O Hf O O O O O O Hf Hf Hf O Hf Hf O O O O O O O O O Hf Hf Hf O O O O Hf Hf O O O Hf O O Hf O Hf Hf O Hf O O O O Hf O O O O Mg O O Mg O W W Mg O O O O W O O O O W O O Mg O O O", "tags": "000111001000100001110011001000101100001100001110000111111100111110111110122111221122221221111121112222111211111111122221222222111121212122122222111111111111111111111111", "positions_angstrom": [[5.39, 8.342, 6.083], [2.246, 3.444, 6.167], [2.34, 6.485, 8.151], [2.52, 9.209, 11.641], [8.929, 5.21, 10.831], [6.284, 9.258, 13.167], [1.194, 2.421, 5.45], [0.856, 8.887, 6.666], [7.682, 4.167, 10.376], [4.861, 2.137, 6.782], [2.404, 6.354, 6.522], [0.125, 1.775, 7.775], [9.862, 9.198, 10.441], [1.341, 10.381, 6.228], [5.27, 7.155, 8.399], [6.27, 3.005, 6.794], [5.158, 4.375, 8.642], [4.077, 2.642, 10.696], [2.755, 1.782, 11.059], [5.571, 6.82, 12.81], [3.773, 2.955, 5.875], [7.704, 4.504, 8.677], [8.985, 8.991, 12.916], [3.802, 4.942, 12.029], [3.962, 6.274, 6.153], [1.108, 8.76, 8.263], [2.412, 8.176, 10.377], [6.443, 4.4, 7.646], [5.823, 9.786, 6.697], [7.312, 9.922, 6.108], [7.544, 10.336, 10.565], [1.628, 7.661, 5.927], [5.347, 5.193, 12.484], [9.042, 2.245, 12.46], [0.986, 2.712, 8.755], [5.941, 8.342, 9.254], [6.418, 5.698, 6.654], [5.719, 9.681, 8.326], [3.04, 0.221, 11.301], [9.848, 0.858, 12.104], [4.353, 1.982, 8.333], [0.433, 1.247, 6.271], [5.031, 0.62, 6.223], [8.786, 10.09, 6.661], [10.045, 9.755, 11.981], [5.352, 8.44, 10.725], [3.676, 8.652, 12.648], [1.553, 7.498, 9.165], [9.752, 8.802, 6.398], [9.444, 0.815, 5.809], [1.853, 4.984, 5.832], [2.333, 4.324, 12.442], [10.491, 5.181, 10.411], [5.241, 8.356, 12.328], [8.01, 10.376, 14.941], [2.298, 2.676, 12.328], [7.742, 9.155, 13.947], [8.55, 2.778, 10.953], [0.121, 3.906, 9.402], [8.699, 10.322, 8.276], [7.573, 8.066, 9.27], [6.444, 4.737, 11.369], [5.518, 4.69, 14.018], [0.324, 6.608, 9.713], [1.632, 1.813, 9.904], [2.088, 3.343, 7.766], [1.191, 5.021, 11.521], [8.437, 9.378, 9.687], [4.991, 2.961, 9.438], [10.127, 3.3, 13.01], [7.812, 2.111, 13.479], [5.295, 6.881, 6.797], [9.581, 7.599, 18.515], [7.761, 0.558, 24.546], [7.432, 9.308, 22.733], [4.797, 5.606, 20.408], [4.908, 1.294, 17.257], [8.485, 6.806, 20.703], [10.201, 0.562, 24.496], [4.904, 9.314, 22.537], [2.072, 4.537, 14.021], [7.537, 0.686, 18.944], [1.07, 4.057, 23.022], [2.51, 4.056, 24.548], [4.951, 7.562, 24.495], [8.906, 5.808, 24.122], [2.053, 6.721, 16.517], [7.76, 4.057, 24.55], [2.183, 2.307, 22.734], [7.352, 3.795, 19.228], [10.383, 2.317, 20.398], [5.707, 2.275, 18.9], [0.096, 4.234, 14.65], [0.55, 2.478, 18.497], [2.51, 0.556, 24.548], [9.351, 0.058, 18.633], [10.153, 5.4, 16.553], [0.932, 0.649, 20.883], [7.433, 2.309, 22.735], [3.655, 5.807, 24.123], [3.656, 9.306, 24.122], [6.32, 4.059, 23.023], [6.309, 5.582, 18.975], [7.58, 7.262, 19.058], [10.44, 9.245, 17.68], [2.182, 9.308, 22.733], [8.4, 2.202, 20.178], [3.647, 8.299, 20.439], [4.727, 9.97, 18.562], [9.299, 2.993, 15.577], [3.29, 1.565, 15.979], [6.989, 9.183, 19.264], [3.592, 3.997, 20.467], [10.062, 8.285, 15.889], [4.376, 2.218, 20.468], [1.069, 0.558, 23.022], [8.906, 2.308, 24.124], [10.201, 4.063, 24.492], [10.155, 2.315, 22.538], [6.14, 0.491, 20.799], [7.761, 7.557, 24.547], [1.07, 7.558, 23.02], [8.906, 9.307, 24.122], [2.51, 7.556, 24.546], [10.154, 9.317, 22.536], [10.154, 5.816, 22.537], [1.964, 9.386, 20.439], [7.939, 2.643, 17.679], [3.62, 0.273, 20.708], [10.211, 6.039, 20.391], [2.183, 5.806, 22.733], [7.667, 1.778, 15.493], [6.32, 7.558, 23.022], [9.13, 4.719, 19.109], [6.319, 0.557, 23.021], [3.612, 6.263, 18.884], [7.433, 5.807, 22.736], [10.201, 7.563, 24.493], [0.995, 7.573, 20.87], [3.655, 2.307, 24.124], [4.905, 2.313, 22.539], [4.95, 4.062, 24.495], [4.951, 0.559, 24.494], [4.904, 5.816, 22.538], [6.087, 6.512, 14.85], [1.282, 3.287, 16.198], [1.076, 9.346, 12.363], [7.873, 1.422, 9.668], [5.92, 7.583, 20.721], [5.119, 9.393, 20.221], [1.812, 1.872, 17.13], [4.265, 3.48, 15.011], [7.642, 7.718, 14.739], [0.839, 0.472, 16.661], [7.694, 6.522, 16.922], [4.859, 7.067, 16.225], [9.141, 6.746, 15.843], [3.821, 4.436, 16.643], [9.381, 5.868, 14.254], [6.726, 0.454, 17.129], [6.123, 3.971, 20.913], [3.577, 6.15, 17.07], [3.163, 1.809, 18.485], [5.736, 2.363, 15.734], [9.721, 3.624, 17.441], [6.516, 2.691, 9.838], [0.584, 4.14, 20.894], [1.648, 9.246, 18.553]]}, "structure_after_r2SCAN": {"cell_angstrom": [10.5, 10.5, 30.0], "elements": "O Si O Si O O O Si Si Si Si O O O O O O O Si O O O O O O O O Si Si O O O Si Si Si Si O O O O O Si O Si Si O O Si O O O Si Si Si O O Si O O O O O O O O O O Si Si O O Si O O O Hf Hf O O O O Hf Hf O O Hf O O O Hf Hf O Hf O O O O O O Hf Hf Hf O Hf Hf O O O O O O O O O Hf Hf Hf O O O O Hf Hf O O O Hf O O Hf O Hf Hf O Hf O O O O Hf O O O O Mg O O Mg O W W Mg O O O O W O O O O W O O Mg O O O", "tags": "000111001000100001110011001000101100001100001110000111111100111110111110122111221122221221111121112222111211111111122221222222111121212122122222111111111111111111111111", "positions_angstrom": [[5.39, 8.342, 6.083], [2.246, 3.444, 6.167], [2.34, 6.485, 8.151], [2.537, 9.181, 11.646], [8.917, 5.16, 10.834], [6.336, 9.141, 13.19], [1.194, 2.421, 5.45], [0.856, 8.887, 6.666], [7.682, 4.112, 10.361], [4.861, 2.137, 6.782], [2.404, 6.354, 6.522], [0.125, 1.775, 7.775], [9.876, 9.134, 10.391], [1.341, 10.381, 6.228], [5.27, 7.155, 8.399], [6.27, 3.005, 6.794], [5.158, 4.375, 8.642], [4.081, 2.629, 10.698], [2.753, 1.781, 11.081], [5.56, 6.735, 12.808], [3.773, 2.955, 5.875], [7.704, 4.504, 8.677], [8.994, 8.73, 12.805], [3.777, 4.918, 12.067], [3.962, 6.274, 6.153], [1.108, 8.76, 8.263], [2.438, 8.168, 10.364], [6.443, 4.4, 7.646], [5.823, 9.786, 6.697], [7.312, 9.922, 6.108], [7.553, 10.296, 10.558], [1.628, 7.661, 5.927], [5.348, 5.128, 12.459], [8.999, 2.099, 12.41], [0.986, 2.712, 8.755], [5.941, 8.342, 9.254], [6.418, 5.698, 6.654], [5.719, 9.681, 8.326], [3.016, 0.213, 11.326], [9.801, 0.701, 12.11], [4.353, 1.982, 8.333], [0.433, 1.247, 6.271], [5.031, 0.62, 6.223], [8.786, 10.09, 6.661], [10.044, 9.61, 11.954], [5.377, 8.405, 10.738], [3.704, 8.632, 12.65], [1.553, 7.498, 9.165], [9.752, 8.802, 6.398], [9.444, 0.815, 5.809], [1.853, 4.984, 5.832], [2.293, 4.325, 12.454], [10.476, 5.175, 10.403], [5.261, 8.277, 12.342], [8.24, 10.123, 14.868], [2.329, 2.666, 12.374], [7.818, 8.915, 13.903], [8.535, 2.696, 10.921], [0.121, 3.906, 9.402], [8.699, 10.322, 8.276], [7.57, 8.051, 9.233], [6.42, 4.678, 11.324], [5.588, 4.537, 13.952], [0.32, 6.606, 9.714], [1.635, 1.834, 9.922], [2.088, 3.343, 7.766], [1.185, 4.992, 11.486], [8.444, 9.345, 9.67], [4.989, 2.957, 9.434], [10.093, 3.146, 12.943], [7.758, 1.931, 13.423], [5.295, 6.881, 6.797], [9.248, 7.303, 17.836], [7.714, -0.015, 24.41], [7.386, 8.735, 22.596], [4.822, 5.036, 20.26], [4.921, 0.819, 17.08], [8.584, 6.347, 20.361], [10.155, -0.01, 24.359], [4.857, 8.742, 22.4], [1.914, 4.582, 13.99], [7.517, 0.134, 18.771], [1.024, 3.485, 22.885], [2.463, 3.484, 24.412], [4.904, 6.99, 24.358], [8.86, 5.236, 23.985], [1.897, 6.407, 16.638], [7.714, 3.485, 24.414], [2.137, 1.735, 22.597], [7.375, 3.224, 19.112], [10.353, 1.719, 20.234], [5.748, 1.718, 18.763], [0.056, 4.007, 14.617], [0.598, 1.959, 18.378], [2.464, -0.016, 24.411], [9.346, -0.387, 18.392], [10.058, 5.03, 16.529], [0.87, 0.065, 20.748], [7.386, 1.737, 22.598], [3.608, 5.235, 23.986], [3.609, 8.734, 23.985], [6.274, 3.487, 22.886], [6.36, 5.003, 18.862], [7.506, 6.758, 18.817], [10.452, 8.915, 17.301], [2.136, 8.735, 22.597], [8.371, 1.605, 20.057], [3.596, 7.766, 20.264], [4.683, 9.423, 18.414], [9.372, 2.599, 15.489], [3.31, 1.144, 15.81], [6.946, 8.674, 19.154], [3.607, 3.446, 20.316], [10.142, 7.891, 15.566], [4.373, 1.659, 20.313], [1.023, -0.014, 22.886], [8.86, 1.736, 23.987], [10.155, 3.491, 24.355], [10.109, 1.742, 22.401], [6.063, -0.044, 20.676], [7.715, 6.985, 24.411], [1.024, 6.986, 22.883], [8.859, 8.735, 23.986], [2.464, 6.984, 24.409], [10.108, 8.745, 22.399], [10.108, 5.244, 22.4], [1.896, 8.82, 20.27], [7.975, 2.153, 17.537], [3.561, -0.268, 20.56], [10.25, 5.383, 20.348], [2.136, 5.234, 22.597], [7.734, 1.462, 15.403], [6.274, 6.986, 22.885], [9.189, 4.107, 19.054], [6.273, -0.015, 22.885], [3.723, 5.742, 18.716], [7.387, 5.235, 22.599], [10.155, 6.99, 24.356], [0.969, 6.972, 20.711], [3.609, 1.734, 23.987], [4.859, 1.741, 22.403], [4.904, 3.49, 24.358], [4.905, -0.013, 24.357], [4.858, 5.244, 22.401], [6.145, 6.266, 14.956], [1.315, 2.953, 16.112], [1.083, 9.257, 12.355], [7.853, 1.364, 9.606], [5.887, 7.03, 20.57], [5.064, 8.863, 20.066], [1.857, 1.487, 16.943], [4.503, 3.197, 14.872], [7.642, 7.535, 14.753], [0.866, 0.102, 16.416], [7.434, 6.01, 16.675], [4.673, 6.859, 16.088], [9.067, 6.444, 15.85], [3.736, 4.15, 16.344], [9.267, 5.562, 14.263], [6.7, -0.049, 16.956], [6.122, 3.396, 20.788], [3.488, 5.817, 16.922], [3.208, 1.363, 18.312], [5.778, 2.02, 15.701], [9.778, 3.168, 17.34], [6.515, 2.656, 9.798], [0.614, 3.517, 20.792], [1.518, 8.732, 18.403]]}, "run_times": ["melt and quench of 2 cells with the learned potential PET-MAD, 64 runs (168 atoms): 2,163 to 6,279 s each on 4 vCPUs (AMD EPYC, Intel Xeon).", "r²SCAN relaxation, 128 runs (168 atoms): 108 to 1,215 s each on 16 vCPUs (AMD EPYC, Intel Xeon).", "HSE06 single point, 4 runs (168 atoms): 489 to 774 s each on 16 vCPUs (AMD EPYC)."]}